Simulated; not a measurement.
{"formula": "Tl3NpF8", "space_group": "Pm-3m", "property": "band gap", "method": {"name": "HSE06, without phonons or spin–orbit coupling", "program": "dft", "known_error": "We have no test on such magnets, and in our tests on four magnetic dioxides of actinides HSE06 missed the measured gap by 0.3 eV on average."}, "notes": ["Whether the gap is direct is judged in the zone of the magnetic cell, which is twice as large as the crystal's primitive cell and folds its bands.", "Spin–orbit coupling, which is left out, splits a partly filled f shell, and may change this gap markedly.", "The remaining notes are on the crystal's structure and ground state.", "A partly filled 5f shell has several states in r²SCAN, and a calculation can end in one that is up to 0.1 eV per atom above the lowest, with another gap and another ranking of the magnetic orders.", "The ground state's moments on neptunium are the spins alone, without the orbital moments that spin–orbit coupling brings. The real moments on neptunium, and their order, may be quite different, or they may vanish.", "r²SCAN puts the filled 5f levels of neptunium too high and the empty ones too low, so the real gap may be much wider than r²SCAN's, as it was by 1.5 to 2 eV in our tests of three dioxides.", "r²SCAN can choose the wrong magnetic order, or give one to a crystal that really has none."], "caution": "The crystal's structure or ground state is in some doubt; see the notes after the results.", "structure": {"cell": {"a": 6.095}, "sites": [["Tl", "3c", 0, 0.5, 0.5], ["Np", "1a", 0, 0, 0], ["F", "8g", 0.2081, 0.2081, 0.2081]], "relaxed_in": "r²SCAN", "starting_structure": "a calculated one from the Alexandria database"}, "values": {"band_gap_eV": 2.14, "gap_type": "indirect", "least_direct_gap_eV": 2.2, "band_gap_with_spin_orbit_eV": null}, "ground_state": {"method": "r²SCAN", "program": "dft", "energy_above_hull_meV_per_atom": 45, "band_gap_eV": 0.62, "band_gap_with_spin_orbit_eV": 0.58, "magnetic_order": "antiferromagnetic", "kind_of_order_is_decided_in_this_method": false}, "notes_on_the_results": {"notes": ["HSE06 with spin–orbit coupling isn't set up here for magnets. The change that the coupling makes in r²SCAN would leave a gap of 2.11 eV, but what it does to this partly filled shell there needn't hold in HSE06.", "The remaining notes are on the crystal's structure and ground state.", "The magnetic order is undecided, since the lowest states are too close to rank with confidence.", "A distortion to a lower symmetry strains the crystal by up to 0.8%, which is averaged out in the structure that is given."]}, "run_times": {"this_property": ["HSE06 single point with band energies, 2 runs (24 atoms, 16 k-points, bands at 2 k-points, spin-polarised): 3.9 to 4.5 min each on 16 vCPUs (Intel Xeon).", "PBEsol+U single point, 2 runs (24 atoms, 2×2×2 k-mesh, spin-polarised): 14 to 19 s each on 4 vCPUs (Intel Xeon).", "PBEsol+U search for the lowest filling of the orbitals (24 atoms, 2×2×2 k-mesh, spin-polarised, light settings): 83 s on 4 vCPUs (Intel Xeon).", "Together these used 2.4 vCPU-hours."]}}